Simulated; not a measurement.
{"formula": "BaLa2MnSe5", "space_group": "I4/mcm", "property": "dielectric response", "method": {"name": "r²SCAN+rVV10 finite displacements for the vibrations and the Born charges, by forces and Berry phases, and PBEsol+U (U = 3.9 eV on Mn) perturbation theory for the electronic permittivity, at 0 K, in its magnetic order", "program": "dft", "known_error": "In our tests on magnetic insulators, nearly all with a U, PBEsol's electronic permittivity on its own structures was typically 17% above the measured one (17 crystals, whose mean errors ran from 5 to 40%), and in CrN, where it stood in as it does here, both permittivities were about 35% above those of one measured film."}, "notes": ["The indices and the reflectance, at normal incidence, hold well below the gap and above the vibrations, and the polarisability is by Clausius and Mossotti's relation. A single permittivity is a mean over directions, and the single index and the reflectance follow from the mean electronic permittivity. The principal indices are listed lowest first, and the birefringence is their spread.", "Tensors have x along a and y in the plane of a and b, and a Born tensor is that of the atom at its site's listed position, with a row for each direction of the field. An element's sites are numbered in the structure's order.", "The listed frequencies are harmonic, at Γ and transverse, with each degenerate set given once. Stability away from Γ wasn't calculated.", "The remaining notes are on the crystal's structure and ground state.", "Without a U, the gap in r²SCAN+rVV10 of a compound with moments on an open d shell can be several times too narrow.", "r²SCAN+rVV10 can choose the wrong magnetic order, or give one to a crystal that really has none."], "caution": "Some of these results are doubtful; see the notes after them.", "values": {"static_permittivity": 22.0, "electronic_permittivity": 8.28, "ionic_permittivity": 13.7, "refractive_index": 2.88, "principal_refractive_indices": [2.836, 2.899, 2.899], "birefringence": 0.063, "reflectance_below_the_gap": 0.234, "electronic_polarisability_Å3_per_formula_unit": 41.6, "static_permittivity_tensor": [[22.0, 0, 0], [0, 22.0, 0], [0, 0, 21.9]], "electronic_permittivity_tensor": [[8.4, 0, 0], [0, 8.4, 0], [0, 0, 8.04]], "born_charges_e": [{"site": "Ba", "mean": 2.89, "tensor": [[2.7, 0, 0], [0, 2.7, 0], [0, 0, 3.27]]}, {"site": "La", "mean": 4.21, "tensor": [[4.55, 0.15, 0], [0.15, 4.55, 0], [0, 0, 3.53]]}, {"site": "Mn", "mean": 1.93, "tensor": [[1.41, 0, 0], [0, 1.41, 0], [0, 0, 2.98]]}, {"site": "Se1", "mean": -2.91, "tensor": [[-3.44, 0.34, 0], [-0.34, -3.44, 0], [0, 0, -1.86]]}, {"site": "Se2", "mean": -2.58, "tensor": [[-2.44, -0.33, -0.29], [-0.33, -2.44, -0.29], [-0.36, -0.36, -2.86]]}], "infrared_active_frequencies_cm-1": [61, 70, 74, 86, 87, 96, 105, 129, 142, 154, 165, 251, 276], "permittivity_that_each_adds": [2.2, 0.06, 0.15, 0.37, 3.51, 2.88, 1.43, 1.83, 0.15, 0.13, 0.32, 0.36, 0.31], "other_optical_frequencies_cm-1": [54, 55, 59, 66, 69, 75, 79, 80, 91, 94, 98, 100, 101, 119, 119, 126, 126, 126, 136, 179, 220, 227, 242, 279], "highest_polar_longitudinal_frequency_cm-1": 295}, "structure": {"cell": {"a": 8.274, "c": 14.383}, "sites": [["Ba", "4a", 0, 0, 0.25], ["La", "8h", 0.1591, 0.6591, 0], ["Mn", "4b", 0, 0.5, 0.25], ["Se", "4c", 0, 0, 0], ["Se", "16l", 0.1545, 0.6545, 0.3642]], "relaxed_in": "r²SCAN+rVV10", "starting_structure": "a guess, made by putting other elements into another crystal's structure, and relaxing or resizing it with learned potentials"}, "ground_state": {"method": "r²SCAN+rVV10", "program": "dft", "energy_above_hull_meV_per_atom": 0, "magnetic_order": "antiferromagnetic"}, "notes_on_the_results": {"notes": ["Perturbation theory here doesn't take r²SCAN with spin, so the electronic permittivity is PBEsol+U's, on the same structure. HSE06 gave no electronic permittivity. The response to a field didn't converge with the k-points of our usual mesh, and no finer one was run. So PBEsol stood in for HSE06, with a U of 3.9 eV on Mn. In our tests PBEsol+U's value was 8 to 34% above HSE06's in seven magnets, and 81% in one with a narrow gap, so it doesn't compare well with another crystal's in HSE06.", "Of the 13.7 that the ions add to the mean permittivity, 3.51 comes from the vibration at 87 cm⁻¹ (kinetic energy 65% Se, 18% La and 13% Mn), 2.88 from that at 96 cm⁻¹ (51% La and 42% Se) and 2.20 from that at 61 cm⁻¹ (78% Ba and 18% Se). The polar vibrations' mean frequency, weighted by what each adds and taken over inverse squares, is 89 cm⁻¹.", "The lowest optical vibration's kinetic energy is 100% Se, and the highest one's 55% Mn and 45% Se.", "With so narrow a gap the electronic permittivity can be far off.", "The structure's symmetry forbids piezoelectricity.", "For comparison, the crystal was relaxed again and calculated wholly in PBEsol, with a U of 3.9 eV on Mn, without dispersion forces. Its volume there is 1.9% smaller. Its gap on the k-mesh is then 1.04 eV. That gives a mean electronic permittivity of 8.40 and a static one of 24.7, with the lowest vibration at 46 cm⁻¹. That relaxation, and any run in PBEsol with phonons or Berry phases, count in this record's times, but not in its values.", "A separate calculation in HSE06, on the structure that is given, and free to go on to a finer k-mesh, gave a mean electronic permittivity of 6.98."]}, "run_times": {"this_property": ["r²SCAN+rVV10 finite-difference Γ-point phonons with their ground state (18 atoms, 75 k-points, spin-polarised): 15 min on 16 vCPUs (Intel Xeon).", "r²SCAN+rVV10 single point with Berry-phase polarisation, 14 runs (18 atoms, 5×5×5 k-mesh, spin-polarised): 35 s to 2.7 min each on 16 vCPUs, summing to 22 min.", "HSE06 single point (18 atoms, 16 k-points, spin-polarised): 49 s on 16 vCPUs (AMD EPYC).", "HSE06 DFPT permittivity and Born charges with their ground state (18 atoms, 16 k-points, spin-polarised): 48 min on 32 vCPUs (Intel Xeon).", "PBEsol+U single point, 3 runs (18 atoms, spin-polarised): from 22 s (3×3×3 k-mesh) to 49 s (75 k-points) on 4 vCPUs, summing to 1.9 min.", "PBEsol+U single point with band energies, 3 runs (18 atoms, 75 k-points, spin-polarised): from 31 s (bands at 11 k-points) to 53 s (bands at 38 k-points) on 16 vCPUs, summing to 2.1 min.", "PBEsol+U single point with band energies (18 atoms, 75 k-points, bands at 10 k-points, spin-polarised): 61 s on 4 vCPUs (AMD EPYC).", "PBEsol+U DFPT permittivity and Born charges with their ground state (18 atoms, 75 k-points, further k-points of its own for the field's response, spin-polarised): 72 s on 16 vCPUs (AMD EPYC).", "PBEsol+U relaxation (18 atoms, 3×3×3 k-mesh, spin-polarised, 5 steps): 13 s on 16 vCPUs (AMD EPYC).", "PBEsol+U DFPT Γ-point phonons, permittivity and Born charges with their ground state (18 atoms, 75 k-points, further k-points of its own for the field's response, spin-polarised): 5.4 min on 16 vCPUs (Intel Xeon).", "Together these used 38 vCPU-hours."]}}